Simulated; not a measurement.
{"film": "amorphous InGaZnO₄ (cooled at 3 K/ps)", "defect": "one H in an oxygen vacancy", "method": "Plane-wave PAW DFT in VASP 6.6.1, with the potentials In_d, Ga_d_GW, Zn, O and H, at 450 eV, in a periodic amorphous cell of about 72 metal atoms, made self-consistent at the one k-point (¼, ¼, ¼). Each run begins with a rough one in PBEsol, which in a charged cell gives a BRMIX warning, as it starts from neutral atoms. Every run is a single point at a structure that r²SCAN relaxed in our DFT code, in a cell that a learned potential had quenched. A defect's structure is a minimum from a search about one site. It needn't be the lowest there, nor its charge the stable one. The cell has one defect for about 100 O, and a uniform background cancels any charge. Its O are matched to the perfect film's by the least movement, which also names any vacant site, and a distance from the defect is from the nearest of that site and its H. r²SCAN and LAK are meta-GGAs, and HSE06 is a screened hybrid. A shift is a core electron's binding energy, as XPS sees it, less its element's mean in the perfect cell. An initial-state shift has no hole, and is that of the depth of r²SCAN's 1s level, for the metals too. A shift with the hole comes from the cost in total energy of taking an electron from one atom's O 1s, In 3d, Ga 2p or Zn 2p shell and out of the cell, while the valence electrons relax, without spin, and the atoms and the other core electrons are held. That cost less the 1s level's depth is set against its mean over eight O, or two atoms of that metal, drawn at random from the perfect cell, and the difference is added to the initial-state shift. A defect's cell is aligned with the perfect one on the levels of the half of the atoms that lie furthest from the defect. The atoms described are any hydroxyl's O, the nearest metal to any H on metal and, where electrons are trapped, the nearby metal or pair of metals whose spheres gain most s electrons in r²SCAN. Beside an H, those must also match the metals that hold the electrons in our DFT code. If that leaves no O or no metal, the most changed one is added, which is that within 4 Å whose 1s level the defect moves most, up or down. In, Ga and Zn count as bonded to O within 2.65, 2.35 and 2.5 Å, and to H within 2.45, 2.2 and 2.25, and H to O within 1.3.", "film's_making": "The film is modelled by 8 cubic, periodic and stoichiometric cells of 168 atoms, with no surface and no hydrogen of their own. A learned potential cooled each from a melt, at 3 K/ps from 1,900 to 700 K, at no pressure. r²SCAN relaxed the cells to zero pressure, though a cube keeps a shear stress of about 1 GPa, and aged them: it put a vacancy (neutral, and +2) or a proton at each O, or a hydride beside each metal atom, relaxed, undid that and relaxed again, and kept any form that was over 0.04 eV lower with no O–O or metal–metal bond. A wider search can still find lower ones. A sputtered or ALD film isn't made so, and its structure may differ.", "known_errors": "An initial-state shift can have the wrong sign beside a defect: in our first 450 or so defects, r²SCAN's hole added 0.4 to 1.0 eV at a hydroxyl, and took 0.3 to 1.0 eV from a metal with trapped electrons, 0.2 ± 0.1 from a hydride's metal and 0.1 ± 0.2 from an O beside a vacancy. Beside a charged defect that was alone, with no free carriers, the shifts would be roughly 0.2 eV higher for each positive charge and lower for each negative one, which can be 100% of them, and that isn't added. The few drawn atoms leave the zero of the shifts with a hole unsure by about 0.04 eV, or 8% of a shift of 0.5 eV. In five defects' cells, a cutoff of 600 eV or four k-points moved r²SCAN's shifts by at most 0.01 eV, or 2% of their mean size. Between gases, such shifts were within about 5% of those of PySCF with all electrons, though each metal had only two or three gases. No larger cell was tried, and no second code has repeated a film.", "lab_check": "Against hydroxyls' measured O 1s shifts in eight crystalline hydroxides and oxyhydroxides, r²SCAN's were 14% (0.16 eV) off on average, mostly too small, which passes our bar of 25%. LAK's and HSE06's were 12% off. In amorphous InGaZnO₄, ZnGa₂O₄ and ZnAl₂O₄, seven separations of O 1s from a metal's line, less the same in that metal's own oxide, were 92% (0.23 eV) off in r²SCAN, which misses that bar, though the sources themselves scatter by 0.1 to 0.3 eV. The shifts of metal–metal bonds in GaSe and InSe had the right sign and were 33% too small, but are too few for a test. No shift at a vacancy or a hydride was checked.", "series": "XPS shifts: single H atoms in oxygen vacancies in amorphous InGaZnO₄ (cooled at 3 K/ps)", "cell": {"name": "cell 4, site 151", "atoms_with_no_defect": "In24 Ga24 Zn24 O96", "side_Å": 12.76, "film's_density_g/cm³": 5.88}, "charge": "−1", "hydrogen_is": "H on metal", "metals_about_the_vacant_site_in_the_perfect_film": "Ga2Zn", "atoms_within_4_Å_of_the_defect_or_described_below,_by_their_numbers_in_this_cell,_xyz_in_Å": "the vacant site: 0.93 -0.84 0.42; H 167: 0.00 0.00 0.00; Ga 41: 0.15 1.02 1.14; Ga 45: 2.01 -1.14 -0.67; Zn 60: 1.27 -1.84 1.73; O 139: -1.48 -0.94 -1.59; O 90: 1.49 0.35 -1.97; In 8: -2.20 0.93 -0.78; O 80: -1.68 1.09 1.53; O 111: 1.56 0.79 2.32; O 141: -0.64 2.01 -1.77; O 163: 0.87 2.60 0.48; Ga 28: 1.18 2.32 -1.35; O 76: -0.09 -1.13 3.18; Ga 27: -1.49 -2.52 -0.64; Zn 57: -0.07 -0.51 -2.96; O 118: 3.28 -1.73 2.23; O 117: -1.86 -2.21 1.17; O 103: 2.26 -2.51 -1.89; O 154: 3.97 -0.42 -0.60; Zn 64: -2.00 -0.68 2.48; O 159: -0.18 -3.87 -0.65; Zn 63: 4.38 -0.38 1.37; Ga 26: 1.08 0.13 3.94; O 129: 0.82 -3.63 2.85; Zn 48: 2.61 2.39 1.61; O 99: -3.84 -0.29 -0.18; Zn 58: 3.55 -3.57 1.57", "about_this_form": ["A wider search in r²SCAN has since found a lower form at this site and charge.", "In r²SCAN this form's highest filled level lies over the conduction edge or within 0.3 eV of it, so in a larger cell the band may take its electrons.", "Its H is bonded as at charge +1, and metals nearby trap the two further electrons. Except in Ga-rich films with no In, such forms nearly always lie over their site's form at +1 in HSE06, even with the Fermi level at the conduction edge."], "atoms": [{"line": "O 1s of atom 154", "is": "the most changed O within 4 Å", "neighbours_(and_how_many_O_each_metal_has)": "Ga at 1.89 Å (4 O), Zn at 1.96 Å (4 O), Zn at 2.02 Å (4 O), Ga at 2.09 Å (3 O)", "from_the_defect_Å": 3.23, "in_the_perfect_film": "Ga at 1.93 Å (4 O), Ga at 1.93 Å (4 O), Zn at 2.00 Å (4 O), Zn at 2.06 Å (4 O)", "moved_from_there_Å": 0.09, "initial-state_shift_in_r²SCAN_eV": 0.53, "of_which_the_change_from_the_perfect_film_eV": -0.4, "shift_with_the_hole_eV": {"r²SCAN": 0.44, "LAK": 0.41, "HSE06": 0.41}}, {"line": "Ga 2p of atom 41", "is": "the nearest metal to an H on metal", "neighbours": "O at 1.86, 1.86 and 1.87 Å; H at 1.54 Å; nearest metal Zn at 2.85 Å", "from_the_defect_Å": 1.54, "in_the_perfect_film": "O at 1.84, 1.85, 1.85 and 1.87 Å; nearest metal Zn at 2.81 Å", "moved_from_there_Å": 0.36, "initial-state_shift_in_r²SCAN_eV": -0.06, "of_which_the_change_from_the_perfect_film_eV": -0.22, "shift_with_the_hole_eV": {"r²SCAN": -0.24, "LAK": -0.28, "HSE06": -0.3}}, {"line": "Ga 2p of atom 45", "is": "a metal with a share of the trapped electrons", "neighbours": "O at 1.85, 2.04 and 2.09 Å; nearest metal Zn at 2.61 Å", "from_the_defect_Å": 1.56, "in_the_perfect_film": "O at 1.80, 1.84, 1.87 and 1.93 Å; nearest metal Zn at 3.01 Å", "moved_from_there_Å": 0.44, "s_electrons_gained_in_r²SCAN": 0.14, "initial-state_shift_in_r²SCAN_eV": -0.02, "of_which_the_change_from_the_perfect_film_eV": -0.19, "shift_with_the_hole_eV": {"r²SCAN": -0.54, "LAK": -0.57, "HSE06": -0.6}}, {"line": "Zn 2p of atom 60", "is": "a metal with a share of the trapped electrons", "neighbours": "O at 2.07, 2.12 and 2.16 Å; nearest metal Ga at 2.61 Å", "from_the_defect_Å": 1.68, "in_the_perfect_film": "O at 1.97, 1.97, 2.02 and 2.02 Å; nearest metal Ga at 2.92 Å", "moved_from_there_Å": 0.35, "s_electrons_gained_in_r²SCAN": 0.05, "initial-state_shift_in_r²SCAN_eV": 0.73, "of_which_the_change_from_the_perfect_film_eV": 0.35, "shift_with_the_hole_eV": {"r²SCAN": 0.09, "LAK": 0.06, "HSE06": 0.03}}], "other_atoms_within_4_Å": {"columns": "the atom (and its neighbours), its distance from the defect in Å, its initial-state shift in r²SCAN, and the change in that from the perfect film, in eV", "rows": ["O 139 (InGaZn) 2.36 -0.33 -0.01", "O 90 (Ga2Zn2) 2.49 0.08 -0.30", "In 8 (6 O) 2.52 -0.12 0.13", "O 80 (In2GaZn) 2.53 0.18 -0.30", "O 111 (Ga2Zn) 2.58 -0.07 0.13", "O 141 (In2Ga) 2.75 -0.60 0.04", "O 163 (InGa2Zn) 2.78 -0.08 -0.07", "Ga 28 (5 O) 2.93 0.00 0.05", "O 76 (InGaZn2) 2.96 0.14 -0.05", "Ga 27 (4 O) 2.99 0.03 0.03", "Zn 57 (4 O) 3.00 -0.21 -0.05", "O 118 (GaZn3) 3.10 -0.02 -0.33", "O 117 (Ga2Zn) 3.12 0.00 -0.03", "O 103 (InGaZn) 3.14 -0.68 -0.32", "Zn 64 (4 O) 3.26 0.12 -0.01", "O 159 (In2Ga) 3.40 0.04 -0.01", "Zn 63 (4 O) 3.60 -0.19 -0.18", "Ga 26 (4 O) 3.66 -0.01 0.06", "O 129 (In3Zn) 3.70 -0.05 -0.21", "Zn 48 (4 O) 3.83 -0.35 0.02", "O 99 (In2Zn) 3.86 -0.38 -0.02", "Zn 58 (4 O) 3.95 0.27 -0.04"]}, "initial-state_shifts_in_r²SCAN_of_the_cell's_95_O": {"mean_change_from_the_perfect_film_of_the_14_within_4_Å_eV": -0.13, "greatest_eV": {"here": 0.81, "at_the_same_sites_in_the_perfect_film": 0.93}, "number_over_+0.8_eV": {"here": 1, "at_the_same_sites_in_the_perfect_film": 2}}, "rough_addition_to_the_shifts_beside_the_defect_if_it_were_alone,_with_no_background_or_free_carriers,_as_a_point_charge_in_the_film's_calculated_static_permittivity_eV": -0.2, "mean_seconds_for_one_hole_on_16_vCPUs,_with_the_last_two_starting_from_r²SCAN's_orbitals": {"the start in PBEsol": 290, "r²SCAN": 479, "LAK": 506, "HSE06": 2750}, "run_times": ["r²SCAN ground state, with core levels and field gradients, in VASP, 2 runs (168 atoms): 831 to 926 s each on 16 vCPUs (AMD EPYC).", "single points with a core hole in r²SCAN, then LAK, then HSE06, in VASP, 4 runs (168 atoms): 3,577 to 4,572 s each on 16 vCPUs (AMD EPYC, Intel Xeon).", "LAK ground state, with core levels and field gradients, in VASP (168 atoms): 801 s on 16 vCPUs (AMD EPYC).", "HSE06 ground state, with core levels and field gradients, in VASP (168 atoms): 2,955 s on 16 vCPUs (AMD EPYC)."]}